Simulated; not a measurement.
{"formula": "CaMgF4", "space_group": "C2/c", "property": "effective masses", "method": {"name": "r²SCAN without spin–orbit coupling or phonons, as the bare bands' conductivity masses, averaged over each edge's carriers at 300 K", "program": "The DFT code and BoltzTraP2 26.3.1", "known_error": "We have no test on bands as narrow as its holes', whose masses depend strongly on the functional, and whose real carriers often hop as small polarons, while in our tests the electrons' masses of 12 semiconductors were 8% off HSE06's."}, "notes": ["A carrier's mass is the harmonic mean over directions.", "The distance to the next band is the least at one k-point, among the states within 0.1 eV of the edge.", "Coordinates of k are in the reciprocal axes of the conventional cell.", "The remaining notes are on the crystal's structure and ground state.", "The gap of a halide in r²SCAN is typically 25 to 35% too narrow, by our tests."], "caution": "The crystal's structure or ground state is in some doubt; see the notes after the results.", "structure": {"cell": {"a": 6.907, "b": 10.84, "c": 5.081, "beta": 129.5}, "sites": [["Ca", "4e", 0, 0.1375, 0.25], ["Mg", "4e", 0, 0.5882, 0.25], ["F", "8f", 0.1494, 0.2907, 0.6493], ["F", "8f", 0.238, 0.4711, 0.2339]], "relaxed_in": "r²SCAN", "starting_structure": "a calculated one from the Alexandria database"}, "values": {"electron_mass_mₑ": 0.58, "electron_masses_by_direction_mₑ": {"at 3° from c": 0.56, "across that direction": 0.59}, "electron_density_of_states_mass_mₑ": 0.57, "effective_density_of_conduction_states_at_300_K_per_cm3": 1.1e+19, "conduction_bottom_at": "Γ", "distance_to_the_next_conduction_band_eV": 1.51, "hole_mass_mₑ": 8.9, "hole_masses_by_direction_mₑ": {"at 4° from the normal to the ab plane": 5.2, "at 4° from a": 12, "along b": 18}, "hole_density_of_states_mass_mₑ": 9.6, "effective_density_of_valence_states_at_300_K_per_cm3": 7.5e+20, "valence_top_at": "zone-boundary point k = (0, 1, 0)", "distance_to_the_next_valence_band_eV": 0.03}, "ground_state": {"method": "r²SCAN", "program": "dft", "energy_above_hull_meV_per_atom": 36, "magnetic_order": "none"}, "notes_on_the_results": {"notes": ["The remaining notes are on the crystal's structure and ground state.", "Learned potentials relaxed some other structures of this formula and put them higher, and DFT didn't calculate them, so one may still be lower."]}, "run_times": {"this_property": ["r²SCAN single point with band energies, 5 runs (12 atoms, 75 k-points): from 7 s (bands at 109 k-points) to 12 s (bands at 320 k-points) on 16 vCPUs (AMD EPYC), summing to 47 s.", "BoltzTraP2, band interpolation and Boltzmann transport (12 atoms, 6 bands, 524 irreducible k-points): 12 s on 4 vCPUs (AMD EPYC).", "Together these used 13 vCPU-minutes."]}}